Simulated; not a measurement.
{"film": "amorphous In–Zn oxide (In:Zn = 2:1)", "defect": "none", "method": "Plane-wave PAW DFT in VASP 6.6.1, with the potentials In_d, Ga_d_GW, Zn, O and H, at 450 eV, in a periodic amorphous cell of about 72 metal atoms, made self-consistent at the one k-point (¼, ¼, ¼). Each run begins with a rough one in PBEsol, which in a charged cell gives a BRMIX warning, as it starts from neutral atoms. Every run is a single point at a structure that r²SCAN relaxed in our DFT code, in a cell that a learned potential had quenched. r²SCAN and LAK are meta-GGAs, and HSE06 is a screened hybrid. A shift is a core electron's binding energy, as XPS sees it, less its element's mean in the perfect cell. An initial-state shift has no hole, and is that of the depth of r²SCAN's 1s level, for the metals too. A shift with the hole comes from the cost in total energy of taking an electron from one atom's O 1s, In 3d, Ga 2p or Zn 2p shell and out of the cell, while the valence electrons relax, without spin, and the atoms and the other core electrons are held. That cost less the 1s level's depth is set against its mean over eight O, or two atoms of that metal, drawn at random from the perfect cell, and the difference is added to the initial-state shift. So a cell's drawn atoms of one element have the same mean shift in every method, and the methods' agreement on the metals is partly by construction. The crystals were relaxed in r²SCAN in VASP, and then run likewise. In, Ga and Zn count as bonded to O within 2.65, 2.35 and 2.5 Å, and to H within 2.45, 2.2 and 2.25, and H to O within 1.3.", "film's_making": "The film is modelled by 8 cubic, periodic and stoichiometric cells of 168 atoms, with no surface and no hydrogen of their own. A learned potential cooled each from a melt, at 30 K/ps from 1,900 to 700 K, at no pressure. Most compositions were cooled more slowly, but those like this one then tend to crystallise. r²SCAN relaxed the cells to zero pressure, though a cube keeps a shear stress of about 1 GPa, and aged them: it put a vacancy (neutral, and +2) or a proton at each O, or a hydride beside each metal atom, relaxed, undid that and relaxed again, and kept any form that was over 0.04 eV lower with no O–O or metal–metal bond. A wider search can still find lower ones. A sputtered or ALD film isn't made so, and its structure may differ.", "known_errors": "An initial-state shift can have the wrong sign beside a defect: in our first 450 or so defects, r²SCAN's hole added 0.4 to 1.0 eV at a hydroxyl, and took 0.3 to 1.0 eV from a metal with trapped electrons, 0.2 ± 0.1 from a hydride's metal and 0.1 ± 0.2 from an O beside a vacancy. Beside a charged defect that was alone, with no free carriers, the shifts would be roughly 0.2 eV higher for each positive charge and lower for each negative one, which can be 100% of them, and that isn't added. The few drawn atoms leave the zero of the shifts with a hole unsure by about 0.04 eV, or 8% of a shift of 0.5 eV. In five defects' cells, a cutoff of 600 eV or four k-points moved r²SCAN's shifts by at most 0.01 eV, or 2% of their mean size. Between gases, such shifts were within about 5% of those of PySCF with all electrons, though each metal had only two or three gases. No larger cell was tried, and no second code has repeated a film.", "lab_check": "Against hydroxyls' measured O 1s shifts in eight crystalline hydroxides and oxyhydroxides, r²SCAN's were 14% (0.16 eV) off on average, mostly too small, which passes our bar of 25%. LAK's and HSE06's were 12% off. In amorphous InGaZnO₄, ZnGa₂O₄ and ZnAl₂O₄, seven separations of O 1s from a metal's line, less the same in that metal's own oxide, were 92% (0.23 eV) off in r²SCAN, which misses that bar, though the sources themselves scatter by 0.1 to 0.3 eV. The shifts of metal–metal bonds in GaSe and InSe had the right sign and were 33% too small, but are too few for a test. No shift at a vacancy or a hydride was checked.", "series": "XPS shifts: perfect cells of amorphous In–Zn oxide (In:Zn = 2:1)", "cell": {"name": "cell 6", "atoms": "In48 Zn24 O96", "side_Å": 13.01, "film's_density_g/cm³": 6.48}, "atoms": [{"line": "In 3d of atom 34", "neighbours": "O at 2.14, 2.18, 2.19, 2.20, 2.26 and 2.28 Å; nearest metal In at 2.95 Å", "initial-state_shift_in_r²SCAN_eV": -0.15, "shift_with_the_hole_eV": {"r²SCAN": -0.15, "LAK": -0.14, "HSE06": -0.17}}, {"line": "In 3d of atom 41", "neighbours": "O at 2.04, 2.14, 2.16, 2.16 and 2.17 Å; nearest metal Zn at 3.18 Å", "initial-state_shift_in_r²SCAN_eV": 0.09, "shift_with_the_hole_eV": {"r²SCAN": 0.09, "LAK": 0.08, "HSE06": 0.11}}, {"line": "Zn 2p of atom 62", "neighbours": "O at 1.94, 1.98, 1.98 and 2.01 Å; nearest metal In at 2.95 Å", "initial-state_shift_in_r²SCAN_eV": 0.06, "shift_with_the_hole_eV": {"r²SCAN": 0.08, "LAK": 0.06, "HSE06": 0.08}}, {"line": "Zn 2p of atom 71", "neighbours": "O at 1.87, 1.98, 2.08 and 2.11 Å; nearest metal Zn at 2.71 Å", "initial-state_shift_in_r²SCAN_eV": 0.25, "shift_with_the_hole_eV": {"r²SCAN": 0.23, "LAK": 0.25, "HSE06": 0.23}}, {"line": "O 1s of atom 75", "neighbours_(and_how_many_O_each_metal_has)": "Zn at 2.02 Å (4 O), In at 2.10 Å (5 O), In at 2.14 Å (4 O), In at 2.19 Å (6 O)", "initial-state_shift_in_r²SCAN_eV": 0.41, "shift_with_the_hole_eV": {"r²SCAN": 0.47, "LAK": 0.47, "HSE06": 0.49}}, {"line": "O 1s of atom 84", "neighbours_(and_how_many_O_each_metal_has)": "Zn at 1.86 Å (4 O), In at 2.09 Å (5 O), In at 2.09 Å (6 O)", "initial-state_shift_in_r²SCAN_eV": -0.07, "shift_with_the_hole_eV": {"r²SCAN": -0.05, "LAK": -0.07, "HSE06": -0.05}}, {"line": "O 1s of atom 86", "neighbours_(and_how_many_O_each_metal_has)": "Zn at 1.99 Å (4 O), In at 2.09 Å (5 O), In at 2.14 Å (5 O), In at 2.21 Å (6 O)", "initial-state_shift_in_r²SCAN_eV": -0.04, "shift_with_the_hole_eV": {"r²SCAN": 0.07, "LAK": 0.06, "HSE06": 0.09}}, {"line": "O 1s of atom 93", "neighbours_(and_how_many_O_each_metal_has)": "Zn at 1.98 Å (4 O), In at 2.16 Å (6 O), In at 2.19 Å (6 O), In at 2.30 Å (6 O)", "initial-state_shift_in_r²SCAN_eV": -0.01, "shift_with_the_hole_eV": {"r²SCAN": -0.07, "LAK": -0.07, "HSE06": -0.07}}, {"line": "O 1s of atom 115", "neighbours_(and_how_many_O_each_metal_has)": "Zn at 2.00 Å (4 O), In at 2.19 Å (6 O), In at 2.27 Å (6 O), In at 2.28 Å (6 O)", "initial-state_shift_in_r²SCAN_eV": 0.2, "shift_with_the_hole_eV": {"r²SCAN": 0.12, "LAK": 0.13, "HSE06": 0.13}}, {"line": "O 1s of atom 117", "neighbours_(and_how_many_O_each_metal_has)": "Zn at 1.90 Å (5 O), In at 2.09 Å (5 O), In at 2.13 Å (6 O), In at 2.25 Å (6 O)", "initial-state_shift_in_r²SCAN_eV": -0.27, "shift_with_the_hole_eV": {"r²SCAN": -0.15, "LAK": -0.16, "HSE06": -0.17}}, {"line": "O 1s of atom 144", "neighbours_(and_how_many_O_each_metal_has)": "Zn at 2.06 Å (4 O), In at 2.12 Å (5 O), In at 2.17 Å (6 O), In at 2.37 Å (6 O)", "initial-state_shift_in_r²SCAN_eV": -0.36, "shift_with_the_hole_eV": {"r²SCAN": -0.42, "LAK": -0.42, "HSE06": -0.44}}, {"line": "O 1s of atom 167", "neighbours_(and_how_many_O_each_metal_has)": "Zn at 2.12 Å (4 O), In at 2.12 Å (6 O), In at 2.19 Å (6 O), In at 2.30 Å (6 O)", "initial-state_shift_in_r²SCAN_eV": -0.15, "shift_with_the_hole_eV": {"r²SCAN": -0.26, "LAK": -0.24, "HSE06": -0.26}}], "initial-state_shifts_of_all_its_atoms_in_r²SCAN_eV": {"In": {"atoms": 48, "standard_deviation": 0.26, "least": -0.5, "most": 0.45, "mean_by_neighbours,_where_three_or_more_have_them": {"the 18 with 5 O": 0.03, "the 28 with 6 O": -0.03}}, "Zn": {"atoms": 24, "standard_deviation": 0.3, "least": -0.76, "most": 0.62, "mean_by_neighbours,_where_three_or_more_have_them": {"the 19 with 4 O": 0.06, "the 4 with 5 O": -0.45}}, "O": {"atoms": 96, "standard_deviation": 0.3, "least": -0.61, "most": 0.66, "mean_by_neighbours,_where_three_or_more_have_them": {"the 10 with In2Zn": -0.28, "the 14 with In2Zn2": 0.01, "the 9 with In3": -0.24, "the 35 with In3Zn": 0.1, "the 19 with In4": 0.12, "the 6 with InZn3": -0.11}}}, "mean_binding_energy_of_O_1s_less_a_metal_line's,_less_the_same_in_its_crystalline_oxide_eV": {"In 3d, against In₂O₃": {"r²SCAN": -0.11, "LAK": -0.12, "HSE06": -0.13}, "Zn 2p, against ZnO": {"r²SCAN": -0.5, "LAK": -0.48, "HSE06": -0.46}}, "mean_seconds_for_one_hole_on_16_vCPUs,_with_the_last_two_starting_from_r²SCAN's_orbitals": {"the start in PBEsol": 233, "r²SCAN": 421, "LAK": 525, "HSE06": 2243}, "run_times": ["r²SCAN ground state, with core levels and field gradients, in VASP (168 atoms): 589 s on 16 vCPUs (Intel Xeon).", "single points with a core hole in r²SCAN, then LAK, then HSE06, in VASP, 12 runs (168 atoms): 2,594 to 4,614 s each on 16 vCPUs (AMD EPYC, Intel Xeon).", "LAK ground state, with core levels and field gradients, in VASP (168 atoms): 744 s on 16 vCPUs (Intel Xeon).", "HSE06 ground state, with core levels and field gradients, in VASP (168 atoms): 2,416 s on 16 vCPUs (Intel Xeon)."]}